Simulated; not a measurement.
{"formula": "YSi3N5", "space_group": "P2_12_12_1", "property": "point defect", "of": {"defect": "interstitial Si"}, "method": {"name": "DD-RSH-CAM supercell at one k-point, with the atoms held where r²SCAN left them after a search in PBEsol, and corrected for its size", "program": "VASP 6.6.1, with our DFT code for the band gap and the permittivities, and pydefect 0.10.1 for the correction"}, "notes": ["Charges from +4 to −2 were calculated, in a supercell of 72 atoms whose images lie 9.1 Å apart. There, at one mean-value k-point, away from Γ, VASP relaxed 26 defect structures with PBEsol, and then, with r²SCAN, the best at each charge that the defect held. A relaxation stops, often at its first step in the second functional, once it is predicted to gain under 4 meV more in the first or 8 meV in the second, and that gain is counted. One that runs out of steps may have up to 50 meV left. The size correction (after Kumagai and Oba) uses a static permittivity of 12.4 to 17.3 by axis.", "Each charge's spin was chosen at a k-point that splits degenerate levels, and in PBEsol unless another came close there, so a higher one may be the true one. Only its likeliest places were calculated, so a lower one may have been missed. Only the nearest neighbours are listed, so longer bonds may be left out.", "The remaining notes are on the crystal's structure and ground state.", "The gap in r²SCAN is typically 20 to 30% too narrow, by our tests."], "caution": "Some of these results are doubtful; see the notes after them.", "structure": {"cell": {"a": 4.715, "b": 7.74, "c": 11.158}, "sites": [["Y", "4a", 0.0034, 0.0536, 0.3201], ["Si", "4a", 0.0039, 0.7914, 0.5824], ["Si", "4a", 0.0318, 0.6626, 0.8354], ["Si", "4a", 0.0412, 0.9634, 0.0399], ["N", "4a", 0.0782, 0.8431, 0.9163], ["N", "4a", 0.1812, 0.8819, 0.1693], ["N", "4a", 0.183, 0.7045, 0.6994], ["N", "4a", 0.2048, 0.4782, 0.9002], ["N", "4a", 0.2275, 0.1452, 0.9839]], "relaxed_in": "r²SCAN", "starting_structure": "a guess, made by putting other elements into another crystal's structure, and relaxing or resizing it with learned potentials"}, "values": {"host_band_gap_eV": 5.9, "stable_charges": [4, 2, 1, 0, -2], "transition_levels": [{"charges": "+4/+2", "above_valence_band_eV": 2.41, "below_conduction_band_eV": 3.48}, {"charges": "+2/+1", "above_valence_band_eV": 2.86, "below_conduction_band_eV": 3.04}, {"charges": "+1/0", "above_valence_band_eV": 3.63, "below_conduction_band_eV": 2.27}, {"charges": "0/-2", "above_valence_band_eV": 4.67, "below_conduction_band_eV": 1.23}]}, "ground_state": {"method": "r²SCAN", "program": "our DFT code", "energy_above_hull_meV_per_atom": 31, "magnetic_order": "none"}, "notes_on_the_results": {"notes": ["VASP then ran DD-RSH-CAM on seven of the defect's structures and on the perfect cell, with the atoms held. Those are the states that were stable in r²SCAN or might become so, and the hybrid hasn't tested any other charge. The valence-band top is the perfect cell's highest level, moved by r²SCAN's step from its k-point to the true top, and the gap of 5.9 eV is DD-RSH-CAM's by our DFT code. DD-RSH-CAM's share of exact exchange falls from 100% at short range to 21% at long range, which is the inverse of the crystal's electronic permittivity, and is half way between at 0.3 Å.", "As the Fermi level rises through the gap, the defect's charge goes from +4 to +2, then +1, then 0, then −2. (+4/+2) lies 2.41 eV above the valence-band top and 3.48 eV below the conduction-band bottom. It takes more than one electron at once (negative U), and there the charge +3 lies 0.19 eV higher. (+2/+1) lies 2.86 eV above the valence-band top and 3.04 eV below the conduction-band bottom. (+1/0) lies 3.63 eV above the valence-band top and 2.27 eV below the conduction-band bottom. (0/−2) lies 4.67 eV above the valence-band top and 1.23 eV below the conduction-band bottom. It takes more than one electron at once (negative U), and there the charge −1 lies 0.49 eV higher.", "Counting from the valence-band top, the study from r²SCAN's energies, in HSE06's gap of 5.1 eV, has (+4/+2) at 1.86 eV; (+2/+1) at 2.51 eV; (+1/0) at 3.22 eV; (0/−2) at 4.16 eV. That puts (+4/+2) 3.29 eV, (+2/+1) 2.63 eV, (+1/0) 1.93 eV and (0/−2) 0.98 eV below HSE06's conduction-band bottom.", "At a charge of +2, it has 2 N at 1.73 to 1.77 Å, and one Y atom has moved 0.7 Å away from it. At a charge of +1, with one unpaired electron and 63% of the atoms' spin on one Si and one Y, it has 2 N at 1.78 Å, and one Y atom has moved 0.9 Å away from it. At a charge of 0, it has 2 N at 1.82 to 1.87 Å, and one Y atom has moved 1.1 Å away from it. At a charge of +4, it has 4 N at 1.75 Å, and one Y atom has moved 0.9 Å away from it. At a charge of −2, it has 1 N at 1.77 Å, and one N atom has moved 2.2 Å off its site.", "At a charge of −2 at least one starting structure didn't settle, or rearranged the whole cell, and is left out."], "on_the_method": {"known_error": "This sort of defect wasn't checked systematically, but donors' levels deeper than 0.1 eV were 0.4 eV from measured ones on average, and anion vacancies' 0.2 eV."}}, "run_times": {"this_property": ["Our DFT code, r²SCAN DFPT permittivity and Born charges with their ground state (36 atoms, 30 k-points, further k-points of its own for the field's response): 28 s on 16 vCPUs (AMD EPYC).", "Our DFT code, RPA@r²SCAN dielectric matrix at one q-point with its ground state (36 atoms, 2 k-points, 1,699 empty bands, 150 eV screening cutoff): 54 s on 16 vCPUs (AMD EPYC).", "Our DFT code, DD-RSH-CAM single point (36 atoms, 18 k-points): 1.7 min on 16 vCPUs (AMD EPYC).", "Our DFT code, DD-RSH-CAM's screened stand-in single point with band energies (36 atoms, 18 k-points, bands at 6 k-points): 3.8 min on 16 vCPUs (AMD EPYC).", "Our DFT code, r²SCAN single point (36 atoms, 30 k-points): 22 s on 4 vCPUs (AMD EPYC).", "Our DFT code, HSE06 single point with band energies (36 atoms, 18 k-points, bands at 6 k-points): 3.4 min on 16 vCPUs (AMD EPYC).", "Our DFT code, r²SCAN single point with band energies (36 atoms, 72 k-points, bands at 4 k-points): 16 s on 16 vCPUs (AMD EPYC).", "Our DFT code, r²SCAN DFPT Γ-point phonons, permittivity and Born charges with their ground state (36 atoms, 30 k-points, further k-points of its own for the field's response): 2.4 min on 16 vCPUs (AMD EPYC).", "pydefect, finite-size charge corrections, 34 runs: 2 to 3 s each on 4 vCPUs, summing to 71 s.", "Its runs, timed or not, include those on the perfect crystal, and the semilocal search for the defect's structures."]}}